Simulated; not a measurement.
{"formula": "HoNiSb", "space_group": "F-43m", "property": "the gap and the moments in a hybrid functional", "method": {"name": "a hybrid functional, starting from the crystal as relaxed in r²SCAN", "program": "dft", "settings": {"hybrid": "r2SCANh"}, "run_in": "r²SCANh", "as_run": ["The DFT code calculated the crystal as relaxed in r²SCAN, with no atom moved, in r²SCANh, which has 10% exact exchange at every range, with the rest of exchange and correlation from r²SCAN."], "in_general": "Bands and any moments are made self-consistent in the hybrid from the ground state's magnetic order, with atoms held and without spin–orbit coupling. The less a crystal screens, the more exact exchange it needs. In our tests against 125 nonmagnetic solids' measured gaps, HSE06 was mostly nearer where PBE0 gave under 5 eV, which averaged 0.5 too wide. PBE0 was nearer above. Beyond 6.5 eV both fell short. The DFT code gives the levels and the moments, and our own scripts find the band edges among them.", "caveats": ["The 4f electrons of Ho are held in the core, so these bands lack their levels, some of which may really lie inside a gap.", "Our PAW files hold the 4f electrons of Ho in the core, as those of a trivalent ion, so its 4f moments and levels are left out unless a method treats that shell by name."]}, "notes": ["The DFT code calculated the crystal as relaxed in r²SCAN, with no atom moved, in r²SCANh, which has 10% exact exchange at every range, with the rest of exchange and correlation from r²SCAN.", "The 4f electrons of Ho are held in the core, so these bands lack their levels, some of which may really lie inside a gap."], "values": {"band_gap_by_r²SCANh_in_eV": 0.68}, "structure": {"cell": {"a": 6.286}, "sites": [["Ho", "4a", 0, 0, 0], ["Ni", "4c", 0.25, 0.25, 0.25], ["Sb", "4b", 0.5, 0.5, 0.5]], "relaxed_in": "r²SCAN", "starting_structure": "a measured one from the Crystallography Open Database"}, "notes_on_the_results": {"notes": ["Band gap (r²SCANh): 0.68 eV, indirect, from Γ to X. The least direct gap is 1.66 eV, at a point near k = (0.17, 0.06, 0). r²SCAN's own gap is 0.40 eV, and its least direct gap is 1.32 eV. Here k is in the reciprocal axes of the conventional cell."]}, "run_times": {"this_calculation": ["r²SCANh single point (3 atoms, 6×6×6 k-mesh): 13 s on 16 vCPUs (AMD EPYC).", "r²SCANh single point with band energies (3 atoms, 6×6×6 k-mesh, bands at 1 k-point): 11 s on 16 vCPUs (AMD EPYC).", "Together these used 6.4 vCPU-minutes."]}}